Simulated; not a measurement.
{"formula": "LiTl2VO4", "space_group": "Cmc2_1", "property": "relaxed structure and formation energy", "method": {"name": "r²SCAN", "program": "our DFT code", "known_error": "On oxides and halides in our tests, it missed measured formation enthalpies by 0.07 eV per atom and volumes by 1% on average. Its competing phases and elements may have used any of our builds. Put on one zero, their energies agreed within 0.13 meV per atom in nine of ten, but about one magnetic run in fifty ended in another state."}, "notes": ["The values with spin–orbit coupling rest on a further run, with no atom moved. All the others leave it out. In our tests on six compounds, our DFT code and VASP differed by 0.01 eV per atom on average in the coupling's effect on the formation energy.", "The hull is built from a list of measured and predicted phases of these elements, in the same method. Most of those were relaxed by a learned potential and then loosely by DFT, which in a few left the potential's cell as it was.", "In our tests the cohesive energies of 22 transition metals missed by 0.4 eV per atom on average, and a compound carries its elements' errors in proportion.", "Without spin–orbit coupling, which lowers free atoms of Tl, Pb, Bi and Po, the cohesive energy is too high.", "A label such as Tl1 counts that element's sites, in the structure's order.", "The formation energy is relative to bcc Li, hcp Tl, bcc V and O₂ molecules.", "Our list of phases has no other structure of this formula, so none was compared.", "In a chromate or an alkali metal's vanadate, the gap in r²SCAN can be too wide, as four were by 15 to 23% in our tests.", "With spin–orbit coupling a gap in r²SCAN is usually too narrow, so it needn't be nearer the real one than the gap without."], "structure": {"cell": {"a": 5.831, "b": 11.314, "c": 8.041}, "sites": [["Li", "4a", 0, 0.2177, 0], ["Tl", "4a", 0, 0.0524, 0.4633], ["Tl", "4a", 0, 0.3904, 0.3081], ["V", "4a", 0, 0.3163, 0.7074], ["O", "4a", 0, 0.1685, 0.7539], ["O", "4a", 0, 0.3836, 0.8992], ["O", "8b", 0.2368, 0.3543, 0.5929]], "relaxed_in": "r²SCAN", "before_relaxation": {"source": "a calculated one from the Open Quantum Materials Database", "space_group": "Cmc2_1", "cell": {"a": 5.844, "b": 11.425, "c": 7.813}, "sites": [["Li", "4a", 0, 0.2011, 0], ["Tl", "4a", 0, 0.0632, 0.4199], ["Tl", "4a", 0, 0.3956, 0.2811], ["V", "4a", 0, 0.3126, 0.7154], ["O", "4a", 0, 0.1612, 0.7466], ["O", "4a", 0, 0.3696, 0.9228], ["O", "8b", 0.2408, 0.3602, 0.6073]]}}, "values": {"formation_energy_eV_per_atom": -1.93, "energy_above_hull_meV_per_atom": 44, "cohesive_energy_eV_per_atom": 4.65, "band_gap_eV": 3.52, "gap_is_direct": false, "least_direct_gap_eV": 3.75, "density_g_per_cm3": 6.64, "volume_Å3_per_atom": 16.58, "magnetic_order": "none", "formation_energy_with_spin_orbit_eV_per_atom": -1.887, "band_gap_with_spin_orbit_eV": 3.36, "least_direct_gap_with_spin_orbit_eV": 3.53, "dimensions_of_bonding": 3, "is_polar": true, "nearest_neighbours_Å": {"V–O": 1.71, "Li–O": 1.89, "Tl–O": 2.66}, "neighbours": {"Li": "4 O (2 at 1.89, 1 at 2.04 and 1 at 2.06 Å), 1 V at 2.60 Å and 2 Tl at 3.07 and 3.15 Å [LiO₄, with angles of 82, 105, 108 and 124°]", "Tl1": "6 O at 2.68 to 3.05 Å [2 more O at 3.51 Å]", "Tl2": "5 O (1 at 2.66, 2 at 2.71 and 2 at 3.02 Å) and 1 Li at 3.15 Å [1 more O at 3.29 Å]", "V": "4 O (3 at 1.71 and 1 at 1.72 Å) [VO₄ tetrahedron, angles 104 to 112°]", "O1": "1 V at 1.71 Å, 1 Li at 2.06 Å and 4 Tl (1 at 2.68, 1 at 3.01 and 2 at 3.02 Å)", "O2": "1 V at 1.72 Å, 1 Li at 2.04 Å and 3 Tl (1 at 2.66 and 2 at 3.05 Å)", "O3": "1 V at 1.71 Å, 1 Li at 1.89 Å and 2 Tl at 2.71 and 2.91 Å"}, "shortest_distances_of_other_pairs_Å": {"Tl–V": 3.32, "Tl–Tl": 3.66}, "lowest_mixture_of_other_formulas": [{"formula": "Tl3VO4", "space_group": "P6_3", "share_of_atoms": 0.667, "formation_energy_eV_per_atom": -1.685, "structure_is_from": "our own calculations"}, {"formula": "Li3VO4", "space_group": "Pmn2_1", "share_of_atoms": 0.333, "formation_energy_eV_per_atom": -2.554, "structure_is_from": "the Materials Project"}], "energy_above_that_mixture_meV_per_atom": 44}, "notes_on_the_results": {"notes": ["DFT reaches this structure both by itself and after a learned potential has taken the relaxation's first steps. No distortion of lower symmetry was looked for, except any that an order of spins or orbitals brings, so the crystal may be unstable against one.", "Through its 4 O, Li shares a face with 1 Tl, edges with 2 Tl and 1 V, and corners with 4 Tl and 2 V. Through its 6 O, Tl1 shares faces with 1 Li and 2 Tl, and corners with 3 Li, 6 Tl (Tl–O–Tl 91 to 146°) and 6 V. Through its 5 O, Tl2 shares faces with 2 Tl, edges with 2 Li and 1 V, and corners with 1 Li, 4 Tl (Tl–O–Tl 91 to 149°) and 3 V. Through its 4 O, V shares edges with 1 Li and 1 Tl, and corners with 2 Li and 9 Tl.", "No moments survive from a start with parallel spins.", "The band gap is indirect, from the zone-boundary point k = (0.5, 0.5, 0) to Γ. The least direct gap lies at a point near k = (0.55, 0, 0.3). Here k is in the reciprocal axes of the conventional cell."]}, "run_times": {"relaxation_and_ground_state": ["The learned potential PET-OMat, first guess at the structure, which DFT may not use (16 atoms): 9 s on 4 vCPUs (AMD EPYC).", "Our DFT code, r²SCAN single point, 4 runs (16 atoms): from 9 s (24 k-points) to 23 s (45 k-points, spin-polarised) on 4 vCPUs (Intel Xeon), summing to 72 s.", "Our DFT code, r²SCAN relaxation, 2 runs (16 atoms): 20 s (45 k-points, 10 steps) and 25 s (24 k-points, 9 steps) on 4 vCPUs.", "Our DFT code, r²SCAN single point with band energies, 3 runs (16 atoms, 45 k-points): from 9 s (bands at 83 k-points) to 11 s (bands at 59 k-points) on 16 vCPUs (Intel Xeon), summing to 31 s.", "Our DFT code, r²SCAN+SOC single point with band energies, 2 runs (16 atoms, 24 k-points): 12 s (with a search for the band edges over many further k-points) and 13 s (bands at 12 k-points) on 16 vCPUs (Intel Xeon).", "Together these used 23 vCPU-minutes."]}}